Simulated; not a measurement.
{"series": "Ir on Y's site in different crystals", "what_changes": "the host, in order of its band gap", "about": "These values are gathered from the members' own records, and the series may have further members that aren't given here. A pair of members is compared in the methods that have both. The methods disagree on it if two put it in opposite orders, each by more than any stated margin, and it's otherwise too close to tell if one is within that margin. Signs are counted likewise. A percentage is null where the mean size is within the margin. Agreement between methods doesn't show that they're right.", "quantities": [{"quantity": "the donor level, at which it stops being positive, in eV below the conduction-band bottom", "methods_and_checks": ["Each member is one guest atom in a supercell at one k-point, corrected for the cell's size, and usually by a larger cell in r²SCAN, which in narrow gaps has four. With VASP its structures were searched for in PBEsol and relaxed in r²SCAN, with rVV10 where that is named. The hybrids HSE06 and DD-RSH-CAM, in our DFT code, start mainly from those and from each other's, and r²SCAN's levels are set against HSE06's band edges, so the three aren't independent. Spin–orbit coupling is left out. Where an element has several sites, members may be on different ones. A value that isn't settled is left out, and the members' own records have further doubts. On 104 measured levels r²SCAN was 14% of the gap off on average, which passed our mark. It missed on 3d metals on a site and in Ge. On 105 measured levels HSE06 was 13% of the gap off on average, which passed our mark. It missed on 3d metals on a site, on interstitials and in Ge. On 98 measured levels DD-RSH-CAM was 16% of the gap off on average, which passed our mark. It missed on 3d metals on a site, on interstitials, in Ge, on single acceptors, on interstitial hydrogen and on 3d metals. The tests of the method as it's run here weren't blind: the calculation, and our rules for which values count, were refined after results on those cases had been seen, though nothing was fitted to them. In earlier blind tests against measurement, all three passed our mark on hydrogen and missed it on single donors, and r²SCAN passed it on 3d metals and missed it on single acceptors. A level in the gap is never negative, so the tally of signs says nothing here."], "members": [{"member": "Y2O3 (Ia-3)", "r²SCAN": 3.05, "HSE06": 3.08, "DD-RSH-CAM": 3.64}, {"member": "Y3Al5O12 (Ia-3d)", "r²SCAN": 3.41, "HSE06": 3.49, "DD-RSH-CAM": 4.4}, {"member": "YOF (R-3m)", "note": "It is (+2/0) in HSE06 and DD-RSH-CAM. It has no larger supercell.", "r²SCAN": 4.1, "HSE06": 4.2, "DD-RSH-CAM": 5.1}], "agreement": {"margin": 0.05, "all methods": {"on_each_member's_sign": {"agree": 3, "disagree": 0}, "on_each_pair's_order": {"agree": 3, "disagree": 0}}, "HSE06 against r²SCAN": {"on_each_member's_sign": {"agree": 3, "disagree": 0}, "on_each_pair's_order": {"agree": 3, "disagree": 0}, "mean_difference": 0.07, "mean_absolute_difference_as_percent_of_the_mean_size": 2.0, "mean_absolute_difference_in_changes_between_members_as_percent_of_their_mean_size": 6.7}, "DD-RSH-CAM against r²SCAN": {"on_each_member's_sign": {"agree": 3, "disagree": 0}, "on_each_pair's_order": {"agree": 3, "disagree": 0}, "mean_difference": 0.86, "mean_absolute_difference_as_percent_of_the_mean_size": 24.4, "mean_absolute_difference_in_changes_between_members_as_percent_of_their_mean_size": 39.0}}}, {"quantity": "the acceptor level, at which it turns negative, in eV above the valence-band top", "methods_and_checks": ["Each member is one guest atom in a supercell at one k-point, corrected for the cell's size, and usually by a larger cell in r²SCAN, which in narrow gaps has four. With VASP its structures were searched for in PBEsol and relaxed in r²SCAN, with rVV10 where that is named. The hybrids HSE06 and DD-RSH-CAM, in our DFT code, start mainly from those and from each other's, and r²SCAN's levels are set against HSE06's band edges, so the three aren't independent. Spin–orbit coupling is left out. Where an element has several sites, members may be on different ones. A value that isn't settled is left out, and the members' own records have further doubts. On 104 measured levels r²SCAN was 14% of the gap off on average, which passed our mark. It missed on 3d metals on a site and in Ge. On 105 measured levels HSE06 was 13% of the gap off on average, which passed our mark. It missed on 3d metals on a site, on interstitials and in Ge. On 98 measured levels DD-RSH-CAM was 16% of the gap off on average, which passed our mark. It missed on 3d metals on a site, on interstitials, in Ge, on single acceptors, on interstitial hydrogen and on 3d metals. The tests of the method as it's run here weren't blind: the calculation, and our rules for which values count, were refined after results on those cases had been seen, though nothing was fitted to them. In earlier blind tests against measurement, all three passed our mark on hydrogen and missed it on single donors, and r²SCAN passed it on 3d metals and missed it on single acceptors. A level in the gap is never negative, so the tally of signs says nothing here."], "members": [{"member": "Y2O3 (Ia-3)", "note": "It isn't settled in r²SCAN and HSE06.", "DD-RSH-CAM": 5.38}, {"member": "Y3Al5O12 (Ia-3d)", "r²SCAN": 3.79, "HSE06": 3.54, "DD-RSH-CAM": 4.63}, {"member": "YOF (R-3m)", "note": "It has no larger supercell.", "r²SCAN": 3.12, "HSE06": 3.12, "DD-RSH-CAM": 4.25}], "agreement": {"margin": 0.05, "all methods": {"on_each_member's_sign": {"agree": 2, "disagree": 0}, "on_each_pair's_order": {"agree": 1, "disagree": 0}}, "r²SCAN against DD-RSH-CAM": {"on_each_member's_sign": {"agree": 2, "disagree": 0}, "on_each_pair's_order": {"agree": 1, "disagree": 0}, "mean_difference": -0.985, "mean_absolute_difference_as_percent_of_the_mean_size": 22.2, "mean_absolute_difference_in_changes_between_members_as_percent_of_their_mean_size": 76.3}, "HSE06 against DD-RSH-CAM": {"on_each_member's_sign": {"agree": 2, "disagree": 0}, "on_each_pair's_order": {"agree": 1, "disagree": 0}, "mean_difference": -1.11, "mean_absolute_difference_as_percent_of_the_mean_size": 25.0, "mean_absolute_difference_in_changes_between_members_as_percent_of_their_mean_size": 10.5}}}, {"quantity": "formation energy from the elements at 0 K, with the Fermi level in mid-gap, in eV", "methods_and_checks": ["The guest comes from its element at 0 K, and any atom that it replaces returns to its own, so no compound limits their chemical potentials. The Fermi level is in the middle of HSE06's gap, and each method has its own lowest charge there. The elements have r²SCAN's structures and magnetic orders in each method, but for weak moments and moves worth under 0.05 eV, and any change that r²SCAN found in a larger supercell is added in each. Unless it's noted otherwise, the r²SCAN and rev-vdW-DF2 values are VASP's, shifted by our DFT code's difference from it on single points in r²SCAN. The HSE06 value comes from the same code and supercells as its levels, with no dispersion forces. The rev-vdW-DF2 value comes from single points in VASP on r²SCAN's structures and spins, at each charge within 0.5 eV of the lowest in r²SCAN. HSE06's and rev-vdW-DF2's formation energies haven't been checked against measurements."], "members": [{"member": "Y2O3 (Ia-3)", "r²SCAN": 9.09, "rev-vdW-DF2": 8.97}, {"member": "Y3Al5O12 (Ia-3d)", "note": "HSE06's value rests on elemental Ir and Y, and a hybrid is poorly suited to a metal with partly filled d bands.", "r²SCAN": 11.13, "HSE06": 10.9, "rev-vdW-DF2": 11.07}, {"member": "YOF (R-3m)", "note": "HSE06's value rests on elemental Ir and Y, and a hybrid is poorly suited to a metal with partly filled d bands. It has no larger supercell.", "r²SCAN": 10.86, "HSE06": 10.45, "rev-vdW-DF2": 10.73}], "agreement": {"margin": 0.1, "all methods": {"on_each_member's_sign": {"agree": 3, "disagree": 0}, "on_each_pair's_order": {"agree": 3, "disagree": 0}}, "rev-vdW-DF2 against r²SCAN": {"on_each_member's_sign": {"agree": 3, "disagree": 0}, "on_each_pair's_order": {"agree": 3, "disagree": 0}, "mean_difference": -0.103, "mean_absolute_difference_as_percent_of_the_mean_size": 1.0, "mean_absolute_difference_in_changes_between_members_as_percent_of_their_mean_size": 3.4}, "HSE06 against r²SCAN": {"on_each_member's_sign": {"agree": 2, "disagree": 0}, "on_each_pair's_order": {"agree": 1, "disagree": 0}, "mean_difference": -0.32, "mean_absolute_difference_as_percent_of_the_mean_size": 2.9, "mean_absolute_difference_in_changes_between_members_as_percent_of_their_mean_size": 66.7}}}]}